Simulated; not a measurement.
{"material": "amorphous Hf₀.₅Si₀.₅O₁.₄₅N₀.₃₆ on 4H-SiC", "family": "amorphous insulators on GaN and silicon carbide", "design": {"channel": "4H-SiC", "host": "Si", "guest": "Hf", "share": 0.5, "nitrogen": 0.2}, "what": "one cell of amorphous Hf₀.₅Si₀.₅O₁.₄₅N₀.₃₆", "formula": "Hf19N14O55Si19", "method": "Quenched from the melt with the learned potential PET-MAD, which also gave the vibrations, and relaxed with its cell in r²SCAN (our DFT code). The gap with vibrations is from one snapshot, so its difference from the gap at rest is noisy. A gap is at Γ. It passes over one filled level for every 20 anions, and up to as many empty ones that are spread over fewer than ten atoms. The optical permittivity is from r²SCAN in VASP.", "check_against_measurements": {"summary": "Barriers for holes were compared with 18 photoemission values from three groups, mostly of simple oxides on GaN. A change of insulator within one group's values was 0.63 eV off, against 1.03 eV for predicting no change, but among the metal oxides alone it was hardly better than predicting no change. Barriers for electrons failed the same check (1.6 eV off, no better than no change), and oxynitrides, the interface's own dipole and the other properties are unchecked.", "properties": {"barrier for holes": {"bar": "missed, with an error in a change of 0.63 eV, where 0.5 was allowed and predicting no change gives 1.03", "least_change_taken_as_resolved": "0.65 eV"}}, "failed": {"barrier for electrons": "an error in a change of 1.63 eV, against a bar of 0.50 and 1.60 for predicting no change"}}, "known_limit": "Against 12 measured cases on GaN and SiC, ten of this method's conduction edges were within about 0.8 eV, as often high as low. MgO's was about 3 eV too low, and that of an oxide of Al and Ti 1.5 eV too high. So a change in the barrier for electrons between insulators was no better than predicting none.", "caveats": ["By our own rule, a cell is partly crystallised if its cations' strongest Bragg peak is over half a perfect crystal's. Glassy ones have 0.15 to 0.4 of it, and some lie between.", "The hybrid's gaps of these glasses can miss those of real films by about 2 eV either way. Silica's is 9.9 eV against a measured 8.9 (Afanas'ev and Stesmans, 2000), and MgO's barriers on GaN are 2.3 eV for holes and 0.1 for electrons, against a measured 1.2 and 2.8 (Supardan and colleagues, 2019)."], "quench_ps": 13.8, "partly_crystallised": false, "density_g_cm3": 5.396, "optical_permittivity_zz": 3.269, "gap_ev": {"r2scan": 3.875, "hse06": 4.783, "dielectric_dependent_pbe0": 6.006, "dielectric_dependent_pbe0_with_vibrations": 5.751}, "cations": {"Hf": {"anions_around": 5.421, "median_bond_angstrom": 2.072}, "Si": {"anions_around": 4.0, "median_bond_angstrom": 1.649}}, "largest_force_left_ev_angstrom": 0.047, "structure_from_learned_potential": {"lattice_angstrom": [[11.543, 0.0, 0.0], [0.0, 11.543, 0.0], [0.0, 0.0, 11.543]], "sites_fractional": [["O", 0.2947, 0.0627, 0.0194], ["Si", 0.31, 0.1408, 0.6991], ["O", 0.522, 0.6588, 0.8874], ["O", 0.1761, 0.5254, 0.7799], ["Hf", 0.4743, 0.9916, 0.5176], ["Hf", 0.998, 0.2695, 0.0931], ["Hf", 0.5231, 0.0421, 0.8894], ["Hf", 0.7736, 0.1193, 0.7174], ["Hf", 0.0656, 0.169, 0.716], ["Si", 0.3461, 0.6284, 0.5379], ["N", 0.0437, 0.4721, 0.4437], ["O", 0.4045, 0.1224, 0.7987], ["O", 0.7264, 0.5797, 0.9399], ["O", 0.676, 0.4894, 0.7408], ["O", 0.1972, 0.063, 0.6586], ["O", 0.9748, 0.695, 0.367], ["O", 0.0494, 0.6674, 0.9308], ["Si", 0.7714, 0.8634, 0.1055], ["O", 0.1649, 0.263, 0.9896], ["O", 0.679, 0.3933, 0.5374], ["O", 0.3606, 0.5133, 0.1723], ["O", 0.6841, 0.0553, 0.8398], ["O", 0.2632, 0.7322, 0.4948], ["Hf", 0.9878, 0.9503, 0.9091], ["O", 0.6878, 0.9576, 0.1723], ["N", 0.4632, 0.3148, 0.3743], ["O", 0.3876, 0.1548, 0.5813], ["O", 0.2717, 0.711, 0.0129], ["O", 0.8291, 0.541, 0.452], ["N", 0.6419, 0.1907, 0.241], ["O", 0.8558, 0.9266, 0.0128], ["O", 0.0338, 0.9031, 0.2585], ["Si", 0.1244, 0.7236, 0.0303], ["Si", 0.7413, 0.4417, 0.4143], ["Si", 0.7102, 0.3614, 0.6755], ["O", 0.7571, 0.778, 0.5301], ["O", 0.0487, 0.3324, 0.7903], ["N", 0.7932, 0.9927, 0.5911], ["O", 0.9279, 0.0834, 0.7952], ["Si", 0.5922, 0.0624, 0.1767], ["O", 0.3392, 0.9403, 0.416], ["Hf", 0.0247, 0.2859, 0.4204], ["O", 0.9153, 0.3443, 0.9637], ["O", 0.0695, 0.3726, 0.2109], ["N", 0.0269, 0.9055, 0.539], ["O", 0.1855, 0.308, 0.4719], ["O", 0.4476, 0.4021, 0.6575], ["Si", 0.3522, 0.9759, 0.2794], ["Hf", 0.0785, 0.6615, 0.7575], ["N", 0.9785, 0.1876, 0.5611], ["Si", 0.188, 0.45, 0.4628], ["Si", 0.6236, 0.6598, 0.9935], ["Hf", 0.3175, 0.8925, 0.0229], ["N", 0.4698, 0.0665, 0.2705], ["O", 0.1281, 0.8671, 0.007], ["Si", 0.9621, 0.5934, 0.4695], ["Si", 0.6841, 0.8946, 0.5499], ["O", 0.2558, 0.4831, 0.3428], ["Hf", 0.1977, 0.8696, 0.5753], ["O", 0.4407, 0.5885, 0.44], ["O", 0.6789, 0.7798, 0.0366], ["Si", 0.7772, 0.5846, 0.8086], ["Si", 0.5283, 0.1878, 0.3356], ["O", 0.3893, 0.4586, 0.8833], ["N", 0.5766, 0.9069, 0.654], ["O", 0.6056, 0.919, 0.4353], ["Si", 0.9183, 0.3731, 0.8273], ["Hf", 0.4991, 0.2857, 0.5486], ["O", 0.1219, 0.0713, 0.8753], ["O", 0.5715, 0.1427, 0.4664], ["Hf", 0.1713, 0.5119, 0.192], ["O", 0.3584, 0.9208, 0.6387], ["N", 0.0632, 0.0951, 0.0983], ["O", 0.6402, 0.4788, 0.3277], ["Hf", 0.9305, 0.0382, 0.4784], ["Hf", 0.3832, 0.5745, 0.0152], ["Si", 0.9879, 0.7655, 0.2461], ["Hf", 0.4651, 0.482, 0.3146], ["Hf", 0.4544, 0.8174, 0.7357], ["Hf", 0.2161, 0.3906, 0.8651], ["O", 0.3768, 0.8765, 0.1815], ["O", 0.2269, 0.0292, 0.247], ["N", 0.0874, 0.68, 0.167], ["O", 0.8577, 0.7852, 0.1878], ["Hf", 0.8956, 0.8062, 0.6287], ["O", 0.2594, 0.5172, 0.5613], ["N", 0.4403, 0.8879, 0.9006], ["Si", 0.0879, 0.0336, 0.2329], ["N", 0.8263, 0.3049, 0.7373], ["N", 0.9857, 0.6548, 0.6015], ["O", 0.8609, 0.2268, 0.1757], ["O", 0.8175, 0.0938, 0.3584], ["Hf", 0.4913, 0.5297, 0.7542], ["O", 0.628, 0.2448, 0.6782], ["O", 0.0433, 0.1236, 0.3358], ["O", 0.5432, 0.5976, 0.0899], ["O", 0.1941, 0.7802, 0.7216], ["Si", 0.1711, 0.1213, 0.9985], ["O", 0.7818, 0.7056, 0.7502], ["O", 0.8995, 0.513, 0.8057], ["Si", 0.7804, 0.2047, 0.2862], ["O", 0.2104, 0.4869, 0.0224], ["O", 0.8144, 0.3241, 0.3686], ["O", 0.2384, 0.2558, 0.7422], ["O", 0.544, 0.0861, 0.0489], ["O", 0.9737, 0.8365, 0.7876], ["N", 0.4237, 0.6558, 0.6616]]}, "structure_after_r2scan": {"lattice_angstrom": [[11.591, -0.039, -0.131], [-0.039, 11.319, 0.012], [-0.131, 0.012, 11.732]], "sites_fractional": [["O", 0.2914, 0.0657, 0.017], ["Si", 0.3112, 0.1421, 0.6984], ["O", 0.5221, 0.6579, 0.8917], ["O", 0.1726, 0.5226, 0.7825], ["Hf", 0.4725, 0.9861, 0.5134], ["Hf", 0.9958, 0.2726, 0.0942], ["Hf", 0.5259, 0.0497, 0.8908], ["Hf", 0.7672, 0.1129, 0.7119], ["Hf", 0.064, 0.1626, 0.7149], ["Si", 0.3475, 0.6278, 0.5445], ["N", 0.0474, 0.4735, 0.449], ["O", 0.4088, 0.1284, 0.7956], ["O", 0.7279, 0.5768, 0.9394], ["O", 0.6734, 0.4838, 0.7437], ["O", 0.1999, 0.0551, 0.6685], ["O", 0.9813, 0.6968, 0.3684], ["O", 0.047, 0.6578, 0.9373], ["Si", 0.7713, 0.8639, 0.1083], ["O", 0.1582, 0.2645, 0.9905], ["O", 0.6796, 0.3977, 0.5364], ["O", 0.3613, 0.5268, 0.1771], ["O", 0.6817, 0.0473, 0.8336], ["O", 0.2581, 0.7313, 0.51], ["Hf", 0.9793, 0.9491, 0.9086], ["O", 0.6889, 0.9631, 0.1687], ["N", 0.4622, 0.3224, 0.3699], ["O", 0.3826, 0.1534, 0.5798], ["O", 0.2688, 0.7104, 0.0127], ["O", 0.8332, 0.5463, 0.4548], ["N", 0.6434, 0.1992, 0.2431], ["O", 0.8526, 0.9252, 0.014], ["O", 0.0376, 0.9045, 0.263], ["Si", 0.1222, 0.7241, 0.0315], ["Si", 0.7413, 0.449, 0.4171], ["Si", 0.7077, 0.359, 0.6712], ["O", 0.7589, 0.7729, 0.5253], ["O", 0.0453, 0.3258, 0.7911], ["N", 0.7929, 0.9914, 0.5845], ["O", 0.9228, 0.078, 0.7885], ["Si", 0.5956, 0.0719, 0.1717], ["O", 0.3558, 0.9324, 0.3987], ["Hf", 0.0265, 0.2868, 0.4189], ["O", 0.9112, 0.3371, 0.96], ["O", 0.0713, 0.3778, 0.2089], ["N", 0.0244, 0.9085, 0.554], ["O", 0.1895, 0.3064, 0.4609], ["O", 0.4538, 0.3959, 0.6617], ["Si", 0.358, 0.9768, 0.2674], ["Hf", 0.0702, 0.6564, 0.7661], ["N", 0.984, 0.1886, 0.5586], ["Si", 0.1913, 0.4514, 0.4604], ["Si", 0.625, 0.6526, 0.9963], ["Hf", 0.3171, 0.8929, 0.0119], ["N", 0.4695, 0.0752, 0.2528], ["O", 0.1231, 0.8678, 0.0029], ["Si", 0.9667, 0.5961, 0.4717], ["Si", 0.6846, 0.8909, 0.5402], ["O", 0.2553, 0.4932, 0.344], ["Hf", 0.1905, 0.8634, 0.5981], ["O", 0.4411, 0.5964, 0.4462], ["O", 0.6784, 0.7743, 0.0447], ["Si", 0.7748, 0.5805, 0.8099], ["Si", 0.5257, 0.1935, 0.3287], ["O", 0.3869, 0.4535, 0.8848], ["N", 0.5806, 0.9002, 0.6434], ["O", 0.6044, 0.9189, 0.4293], ["Si", 0.9162, 0.3665, 0.8259], ["Hf", 0.4932, 0.286, 0.5428], ["O", 0.1136, 0.0703, 0.8795], ["O", 0.5609, 0.1423, 0.4591], ["Hf", 0.1761, 0.516, 0.1913], ["O", 0.3608, 0.9147, 0.6354], ["N", 0.0625, 0.0967, 0.1022], ["O", 0.64, 0.4906, 0.3321], ["Hf", 0.9318, 0.0375, 0.478], ["Hf", 0.3822, 0.5718, 0.0163], ["Si", 0.9908, 0.7659, 0.2476], ["Hf", 0.4661, 0.4948, 0.3174], ["Hf", 0.4631, 0.8182, 0.7349], ["Hf", 0.2153, 0.3865, 0.867], ["O", 0.3768, 0.878, 0.1681], ["O", 0.2307, 0.0323, 0.2457], ["N", 0.0886, 0.6831, 0.1675], ["O", 0.8593, 0.7872, 0.1917], ["Hf", 0.8915, 0.8049, 0.6318], ["O", 0.2675, 0.5084, 0.5624], ["N", 0.4439, 0.8927, 0.8979], ["Si", 0.0919, 0.036, 0.235], ["N", 0.823, 0.3002, 0.734], ["N", 0.9881, 0.657, 0.604], ["O", 0.8623, 0.2341, 0.1801], ["O", 0.8203, 0.0989, 0.3582], ["Hf", 0.4903, 0.5238, 0.7614], ["O", 0.6263, 0.2389, 0.6673], ["O", 0.047, 0.1237, 0.3365], ["O", 0.5472, 0.583, 0.0875], ["O", 0.1896, 0.7786, 0.7424], ["Si", 0.1654, 0.1209, 0.001], ["O", 0.7767, 0.7025, 0.7487], ["O", 0.8985, 0.5107, 0.8064], ["Si", 0.7817, 0.2121, 0.2876], ["O", 0.2173, 0.4832, 0.0246], ["O", 0.8136, 0.3317, 0.3701], ["O", 0.2359, 0.2556, 0.7402], ["O", 0.5562, 0.1041, 0.0434], ["O", 0.967, 0.8284, 0.7937], ["N", 0.4241, 0.6527, 0.6689]]}, "run_times": ["r²SCAN and HSE06 on the channel's crystal in our DFT code (8 atoms): 8 s on 16 vCPUs (Intel Xeon).", "melt, quench and vibrations of the glass with PET-MAD, 6 runs (107 atoms): 2,197 to 2,683 s each on 4 vCPUs (AMD EPYC).", "r²SCAN relaxation of the glass in our DFT code, 6 runs (107 atoms): 166 to 1,080 s each on 16 vCPUs (AMD EPYC, Intel Xeon).", "levels of the glass in our DFT code, once with HSE06 and twice with dielectric-dependent PBE0, 6 runs (107 atoms): 377 to 903 s each on 16 vCPUs (AMD EPYC, Intel Xeon).", "melt and quench of the insulator on the channel with PET-MAD, 10 runs (286 atoms): 690 to 2,000 s each on 16 vCPUs (AMD EPYC, Intel Xeon).", "r²SCAN relaxation of the stack in our DFT code, 10 runs (382 atoms): 276 to 646 s each on 16 vCPUs (AMD EPYC, Intel Xeon)."]}